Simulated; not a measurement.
{"formula": "NaVO2", "space_group": "C2/m", "property": "magnetic ground state among collinear orders", "method": {"name": "r²SCAN+U (U = 1 eV on V)", "program": "dft", "known_error": "On oxides and halides with a U in our tests, it told rightly whether a magnet has a net moment or is an antiferromagnet in 158 of 184, missed measured ordered moments by 0.3 μB on average, and gave an order to 10 of 11 that really have none. Its competing phases and elements may have used one too. Put on one zero, their energies agreed within 0.13 meV per atom in nine of ten, but about one magnetic run in fifty ended in another state."}, "notes": ["The moments are spins alone, and a site's is that within a sphere whose radius is about 0.4 of its atom's shortest bond.", "In our tests on oxides, the gap in r²SCAN with a U missed measured ones by 0.5 eV on average, and was about as often too wide as too narrow.", "With a U, an order of the d orbitals can distort a crystal far more than it really does."], "caution": "Some of these results are doubtful; see the notes after them.", "structure": {"cell": {"a": 5.27, "b": 2.971, "c": 5.637, "beta": 108.67}, "sites": [["Na", "2a", 0, 0, 0], ["V", "2d", 0, 0.5, 0.5], ["O", "4i", 0.2288, 0, 0.7028]], "relaxed_in": "r²SCAN+U (U = 1 eV on V)", "starting_structure": "a calculated one from the Materials Project"}, "values": {"magnetic_order": "antiferromagnetic", "kind_of_order_is_decided_in_this_method": false, "net_moment_μB_per_formula_unit": 0.0, "site_moments_μB": {"V": [1.52, -1.52]}, "list_of_orders": [{"order": "spins opposed in 2/3 of the V–V pairs at 3.01 Å, 2/3 at 5.22 Å and 2/3 at 5.61 Å", "energy_meV_per_magnetic_atom": -25}, {"order": "spins opposed in 2/3 of the V–V pairs at 3.01 Å, 2/3 at 5.22 Å and half at 5.61 Å", "energy_meV_per_magnetic_atom": -25}, {"order": "the ground state's order (spins opposed in 2/3 of the V–V pairs at 3.01 Å, 2/3 at 5.22 Å and 1/3 at 5.61 Å)", "energy_meV_per_magnetic_atom": -24}, {"order": "spins opposed in 2/3 of the V–V pairs at 3.01 Å, 1/3 at 5.22 Å and 2/3 at 5.61 Å", "energy_meV_per_magnetic_atom": -18.2}, {"order": "parallel spins", "energy_meV_per_magnetic_atom": 0}]}, "ground_state": {"method": "r²SCAN+U", "program": "dft", "energy_above_hull_meV_per_atom": 0}, "notes_on_the_results": {"notes": ["By their coarse meshes of k-points, the list's energies can be several meV off.", "The crystal's structure is within 0.1 Å of space group R-3m.", "The crystal's relaxation began in space group R-3m with 4 atoms in the primitive cell, and didn't keep that symmetry.", "The magnetic order is undecided, since the states that were compared may fill their orbitals differently. The values are for the one that ends lowest. Spins are parallel out to 2.97 Å, and opposed in all of the V–V pairs at 3.02 Å.", "This is the lowest state found from ten collinear starts. The list's distances and energies, per V, are from rougher runs with fewer k-points, on the structure relaxed from parallel spins. With the two compared states relaxed and with the full k-points, this state lies 45 meV per V below parallel spins. The order that is lowest in the list has no final run to set against this one, so the pattern of the opposed spins is in doubt. The list leaves out further states, from −18.1 up.", "This order drops a symmetry axis through the V ions, whose partly filled d level can then take a filling of its orbitals that parallel spins may have missed. So its difference from parallel spins may not be a coupling of the spins, and the order is in doubt.", "The electrons with a U may settle in several states, and this is the lowest that a search found in this cell. The orbitals with a U have less symmetry than the starting structure, and the atoms were free to follow."]}}